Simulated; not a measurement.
{"formula": "GaAl7N8", "space_group": "Cm", "property": "surface energy and band edges", "of": {"face": "(0 2 1)", "terminations": ["Al4N4, with GaAl3N4 at 0.90 Å beneath it as cut", "GaAl3N4, with Al4N4 at 0.90 Å beneath it as cut"]}, "method": {"name": "r²SCAN on a slab, with HSE06 for the band edges that are marked so", "program": "dft", "known_error": "In our tests on ten faces, ionisation energies were on average 0.4 eV off in HSE06 and 0.8 in r²SCAN, and up to 1.1 and 1.7 too low (MgO), and seven faces' affinities 0.3 and 0.4 eV off on average, and up to 0.9 and 1.2; the surface energy is untested."}, "notes": ["The band edges are the crystal's own, and leave out the face's states in the gap, which either side may hold.", "The cut breaks 11.2 Al–N (1.88 to 1.89 Å) and 1.6 Ga–N (1.94 Å) bonds per nm², for the two new faces together.", "The slab's two sides differ, so its energy and stress are their means, and any pair of numbers is in the order of the terminations.", "The slab is bare and stoichiometric. A learned potential (PET-OMat) chose its cut and starting positions, from which r²SCAN relaxed it, with its middle held. A reconstruction may have been missed.", "The remaining notes are on the crystal's structure and ground state.", "The gap in r²SCAN is typically 20 to 30% too narrow, by our tests."], "caution": "Some of these results are doubtful; see the notes after them.", "values": {"mean_surface_energy_J_per_m2": 2.34, "ionisation_energy_eV": [6.14, 6.15], "electron_affinity_eV": [1.67, 1.69], "ionisation_energy_hse06_eV": [6.63, 6.61], "electron_affinity_hse06_eV": [1.4, 1.39], "filled_surface_states_above_valence_top_eV": 0.44, "empty_surface_states_below_conduction_bottom_eV": 1.03, "mean_tensile_surface_stress_averaged_over_directions_N_per_m": -1.8, "outer_atoms_move_out_from_slab_middle_A": [{"N": -0.03, "Al": -0.26}, {"N": -0.06, "Ga": -0.22, "Al": -0.25}]}, "structure": {"cell": {"a": 10.018, "b": 6.231, "c": 7.364, "beta": 132.88}, "sites": [["Ga", "2a", 0, 0, 0], ["Al", "2a", 0.0854, 0, 0.6667], ["Al", "2a", 0.5012, 0, 0.0005], ["Al", "2a", 0.5827, 0, 0.666], ["Al", "4b", 0.2511, 0.2502, 0.5007], ["Al", "4b", 0.3348, 0.2494, 0.1681], ["N", "2a", 0.3109, 0, 0.0007], ["N", "2a", 0.3929, 0, 0.6667], ["N", "2a", 0.8053, 0, 1], ["N", "2a", 0.8928, 0, 0.6602], ["N", "4b", 0.0613, 0.2506, 0.5007], ["N", "4b", 0.1471, 0.2547, 0.1709]], "relaxed_in": "r²SCAN", "starting_structure": "an ordered model of a disordered alloy, made by putting other elements into a structure from the Materials Project or the Crystallography Open Database and relaxing it with the learned potential PET-OMat", "slab": {"atoms": 96, "thickness_A": 16.2, "surface_cell": {"a": 6.23, "b": 10.02, "gamma": 90.0}}}, "ground_state": {"method": "r²SCAN", "program": "dft", "energy_above_hull_meV_per_atom": 3, "magnetic_order": "none"}, "notes_on_the_results": {"notes": ["The surface stress isn't converged with thickness: a thinner slab gives -1.4 N/m."]}, "run_times": {"this_property": ["The learned potential PET-OMat, first guess at the structure, which DFT may not use (16 atoms): 10 s on 4 vCPUs (AMD EPYC).", "The learned potential PET-OMat, screening and relaxations of candidate slabs, 4 runs (at most 128 atoms): from 45 s (1 face) to 7.1 min (14 faces) on 16 vCPUs, summing to 12 min.", "r²SCAN single point, 15 runs: from 11 s (64 atoms, 4 k-points, cell with vacuum) to 3.3 min (80 atoms, 90 k-points, cell with vacuum) on 16 vCPUs (AMD EPYC), summing to 13 min.", "r²SCAN single point, 6 runs: from 11 s (32 atoms, 9 k-points, cell with vacuum) to 34 s (16 atoms, 80 k-points) on 4 vCPUs, summing to 1.8 min.", "r²SCAN relaxation in a fixed cell (32 atoms, 9 k-points, cell with vacuum, 4 steps): 27 s on 4 vCPUs (Intel Xeon 6975P-C).", "r²SCAN relaxation in a fixed cell, 6 runs (cell with vacuum): from 16 s (48 atoms, 9 k-points, 5 steps) to 1.7 min (80 atoms, 42 k-points, 5 steps) on 16 vCPUs (AMD EPYC), summing to 4.0 min.", "r²SCAN single point with band energies, 2 runs (cell with vacuum): 28 s (48 atoms, 16 k-points, bands at 24 k-points) and 57 s (96 atoms, 8 k-points, bands at 17 k-points) on 16 vCPUs (AMD EPYC).", "r²SCAN single point with band energies, 2 runs (16 atoms, bands at 1 k-point): 5 s (45 k-points) and 6 s (32 k-points) on 4 vCPUs (AMD EPYC).", "HSE06 single point (16 atoms, 32 k-points): 20 s on 16 vCPUs (AMD EPYC).", "HSE06 single point, 3 runs (cell with vacuum): from 91 s (32 atoms, 9 k-points) to 20 min (48 atoms, 16 k-points) on 16 vCPUs (AMD EPYC), summing to 33 min.", "Together these used 17 vCPU-hours.", "These runs were for 4 cuts of its faces together."]}}